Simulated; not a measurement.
{"formula": "SrMg(SO4)2", "space_group": "R-3", "property": "phonon spectrum", "method": {"name": "harmonic phonons by finite displacements in r²SCAN", "program": "The DFT code for the forces and phonopy 4.13 for the interpolation, with our own scripts for the force constants and sums", "known_error": "In our tests of r²SCAN on insulators without moments, the highest optical frequency at Γ, without any longitudinal shift, was typically 1.3% from the measured one (91 crystals) and the entropy at 298 K 1.2% (62), with nine in ten within about 6 and 4%, but one soft polar mode was 30% too low."}, "notes": ["The force constants are from frozen waves at 4 distinct wavevectors, on a superlattice that is at least 9 Å across.", "The LO–TO splitting is from Born charges and ε∞ found by perturbation theory with r²SCAN.", "The optical frequencies at Γ are without the shift of the longitudinal modes.", "On a superlattice under 10 Å across the displacements may be off by 5% or more, since it has few of the long waves on which they rest.", "The sums over the modes are given whether or not the crystal survives to each temperature, and leave out anharmonicity and thermal expansion.", "An instability between the calculated wavevectors could be missed, as could a weak one to a uniform strain.", "The Debye temperature is that of a Debye spectrum with the same mean frequency, and can lie far from the usual one, which rests on the sound waves.", "The dispersion's lines are in the reciprocal axes of the conventional cell, and run from Γ up to the wave that doubles the primitive cell. A point with * is interpolated, which is least sure for the lowest branches, and can make a real mode imaginary. At ζ = 0 the longitudinal modes have their shift for that direction. On a superlattice under 10 Å across, a low mode with * can be off by half or more, as one was in our test of HfVGe.", "Wavevectors q are in the reciprocal axes of the conventional cell.", "The remaining notes are on the crystal's structure and ground state.", "The gap in r²SCAN is typically 20 to 30% too narrow, by our tests."], "structure": {"cell": {"a": 4.794, "c": 21.244}, "sites": [["Sr", "3a", 0, 0, 0], ["Mg", "3b", 0, 0, 0.5], ["S", "6c", 0, 0, 0.2467], ["O", "6c", 0, 0, 0.3166], ["O", "18f", 0.0113, 0.2988, 0.2255]], "relaxed_in": "r²SCAN", "starting_structure": "a calculated one from the Alexandria database"}, "values": {"has_imaginary_modes": false, "highest_frequency_cm-1": 1225, "optical_frequencies_at_gamma_cm-1": [103, 103, 117, 132, 132, 148, 148, 204, 213, 213, 233, 280, 301, 301, 373, 457, 457, 477, 477, 594, 611, 637, 637, 637, 637, 1006, 1007, 1103, 1126, 1126, 1127, 1127, 1178], "highest_longitudinal_frequency_at_gamma_cm-1": 1224, "frequencies_at_zone_boundary_cm-1": {"q = (0, 1/2, 1)": [64, 85, 95, 118, 126, 137, 141, 167, 173, 191, 198, 204, 215, 215, 239, 302, 304, 360, 457, 465, 471, 485, 597, 602, 633, 645, 646, 647, 1003, 1006, 1103, 1118, 1134, 1154, 1179, 1221], "q = (0, 0, 3/2)": [71, 71, 77, 77, 99, 112, 136, 136, 158, 158, 189, 189, 203, 243, 280, 308, 308, 418, 464, 464, 471, 471, 614, 619, 632, 632, 642, 642, 1006, 1007, 1126, 1126, 1128, 1128, 1179, 1192], "q = (1/2, 0, 1/2)": [73, 86, 118, 120, 133, 141, 152, 168, 178, 182, 197, 199, 203, 212, 231, 296, 309, 359, 463, 464, 469, 475, 599, 603, 637, 637, 643, 657, 1003, 1005, 1116, 1120, 1133, 1155, 1180, 1213]}, "dispersion_cm-1": {"(ζ, 0, 0)": {"ζ = 0": [0, 0, 0, 103, 117, 118, 132, 148, 148, 149, 204, 213, 213, 233, 281, 301, 367, 373, 457, 459, 477, 477, 594, 611, 637, 637, 637, 657, 1006, 1007, 1103, 1126, 1126, 1127, 1178, 1224], "ζ = 3/4*": [60, 70, 94, 114, 127, 135, 141, 144, 164, 180, 186, 199, 207, 225, 256, 305, 335, 355, 462, 468, 470, 476, 592, 609, 636, 637, 641, 660, 1004, 1007, 1111, 1126, 1138, 1145, 1167, 1212], "ζ = 3/2": [64, 85, 95, 118, 126, 137, 141, 167, 173, 191, 198, 204, 215, 215, 239, 302, 304, 360, 457, 465, 471, 485, 597, 602, 633, 645, 646, 647, 1003, 1006, 1103, 1118, 1134, 1154, 1179, 1221]}, "(ζ, ζ, 0)": {"ζ = 0": [0, 0, 0, 103, 117, 118, 132, 148, 148, 149, 204, 213, 213, 233, 281, 301, 367, 373, 457, 459, 477, 477, 594, 611, 637, 637, 637, 657, 1006, 1007, 1103, 1126, 1126, 1127, 1178, 1224], "ζ = 1/3*": [65, 102, 102, 121, 131, 145, 153, 180, 182, 185, 192, 195, 197, 216, 217, 309, 330, 331, 461, 464, 472, 476, 601, 601, 635, 642, 643, 653, 1005, 1005, 1110, 1111, 1158, 1163, 1167, 1207], "ζ = 1/2": [64, 85, 95, 118, 126, 137, 141, 167, 173, 191, 198, 204, 215, 215, 239, 302, 304, 360, 457, 465, 471, 485, 597, 602, 633, 645, 646, 647, 1003, 1006, 1103, 1118, 1134, 1154, 1179, 1221]}, "(0, 0, ζ)": {"ζ = 0": [0, 0, 0, 103, 103, 132, 132, 148, 148, 156, 204, 213, 213, 240, 281, 301, 301, 417, 457, 457, 477, 477, 611, 622, 637, 637, 637, 637, 1007, 1007, 1126, 1126, 1127, 1127, 1178, 1194], "ζ = 3/4*": [41, 41, 54, 96, 96, 134, 134, 142, 152, 152, 202, 202, 205, 242, 280, 305, 305, 417, 460, 460, 474, 474, 613, 621, 633, 633, 640, 640, 1006, 1007, 1126, 1126, 1128, 1128, 1179, 1193], "ζ = 3/2": [71, 71, 77, 77, 99, 112, 136, 136, 158, 158, 189, 189, 203, 243, 280, 308, 308, 418, 464, 464, 471, 471, 614, 619, 632, 632, 642, 642, 1006, 1007, 1126, 1126, 1128, 1128, 1179, 1192]}}, "density_of_states": {"bin_width_cm-1": 100, "percent_of_modes": [7, 24, 10, 8, 11, 3, 14, 0, 0, 0, 6, 14, 3]}, "mean_frequency_cm-1": 497, "mean_frequency_by_element_cm-1": {"Sr": 100, "Mg": 306, "S": 697, "O": 520}, "debye_temperature_of_the_mean_frequency_K": 953, "widest_gap_cm-1": 341, "branch_groups": [{"branches": 15, "range_cm-1": [0, 281], "kinetic_energy_percent": {"O": 63, "Sr": 20, "S": 13}}, {"branches": 3, "range_cm-1": [296, 418], "kinetic_energy_percent": {"Mg": 75, "O": 22}}, {"branches": 4, "range_cm-1": [457, 485], "kinetic_energy_percent": {"O": 98}}, {"branches": 2, "range_cm-1": [591, 622], "kinetic_energy_percent": {"O": 79, "S": 21}}, {"branches": 4, "range_cm-1": [631, 661], "kinetic_energy_percent": {"O": 77, "S": 21}}, {"branches": 2, "range_cm-1": [1002, 1007], "kinetic_energy_percent": {"O": 99}}, {"branches": 5, "range_cm-1": [1100, 1180], "kinetic_energy_percent": {"O": 56, "S": 44}}, {"branches": 1, "range_cm-1": [1192, 1225], "kinetic_energy_percent": {"O": 56, "S": 44}}], "zero_point_energy_meV_per_atom": 92.4, "vibrational_free_energy_meV_per_atom": {"50 K": 92, "100 K": 91, "200 K": 82, "298 K": 67, "600 K": -11, "1000 K": -165}, "vibrational_entropy_J_per_K_mol_atoms": {"50 K": 1.3, "100 K": 4.9, "200 K": 11.9, "298 K": 17.7, "600 K": 31.0, "1000 K": 42.5}, "isochoric_heat_capacity_J_per_K_mol_atoms": {"50 K": 3.0, "100 K": 7.5, "200 K": 12.9, "298 K": 16.2, "600 K": 21.3, "1000 K": 23.4}, "isochoric_specific_heat_at_298_K_J_per_g_K": 0.639, "mean_on_site_force_constant_N_per_m": {"Sr": 64, "Mg": 150, "S": 1278, "O": 375}, "rms_displacement_along_one_axis_at_298_K_Å": {"Sr": 0.107, "Mg": 0.085, "S": 0.075, "O": 0.099}, "rms_displacement_along_one_axis_at_0_K_Å": {"Sr": 0.046, "Mg": 0.052, "S": 0.041, "O": 0.06}, "rms_displacement_by_axis_at_298_K_Å": {"Sr": {"c": 0.12, "perpendicular to c": 0.1}, "Mg": {"c": 0.089, "perpendicular to c": 0.083}, "S": {"c": 0.081, "perpendicular to c": 0.072}, "O": {"c": 0.106, "perpendicular to c": 0.096}}}, "ground_state": {"method": "r²SCAN", "program": "dft", "energy_above_hull_meV_per_atom": 20, "magnetic_order": "none"}, "notes_on_the_results": {"notes": ["The zone's boundary is listed only where a wave doubles the cell. The softest mode there has 76% of its kinetic energy on Sr and 15% on O, and moves the atoms mostly along c. Sr moves furthest."]}, "run_times": {"this_property": ["r²SCAN single point, 15 runs (12 atoms, 128 k-points): 8 to 19 s each on 4 vCPUs (AMD EPYC), summing to 4.0 min.", "r²SCAN single point, 45 runs (24 atoms, 64 k-points): 7 to 15 s each on 16 vCPUs (AMD EPYC), summing to 8.0 min.", "r²SCAN DFPT permittivity and Born charges with their ground state (12 atoms, 81 k-points, further k-points of its own for the field's response): 11 s on 16 vCPUs (AMD EPYC).", "phonopy, phonon spectrum and thermal properties from given force constants (12 atoms): 17 s on 4 vCPUs (Intel Xeon).", "phonopy, phonon density of states from given force constants (12 atoms): 8 s on 4 vCPUs (Intel Xeon).", "phonopy, phonon dispersion from given force constants (12 atoms): 1 s on 4 vCPUs (Intel Xeon).", "Together these used 2.5 vCPU-hours."]}}